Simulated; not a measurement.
{"formula": "HgCdTe2", "space_group": "P3m1", "property": "point defect", "of": {"defect": "Te vacancy", "site": ["Te", "1b", "1/3", "2/3", 0.8731]}, "method": {"name": "DD-RSH-CAM supercell at one k-point, with the atoms held where r²SCAN+rVV10 left them after a search in PBEsol, and corrected for its size", "program": "VASP 6.6.1, with our DFT code for the band gap and the permittivities, and pydefect 0.10.1 for the correction", "known_error": "Seven anion vacancies' levels were 0.2 eV from measured ones on average."}, "notes": ["Those differ slightly, which adds to the error of any difference between the runs, and can by itself fail a check.", "Only the nearest neighbours are listed, so longer bonds may be left out.", "The remaining notes are on the crystal's structure and ground state.", "With spin–orbit coupling a gap in r²SCAN+rVV10 is usually too narrow, so it needn't be nearer the real one than the gap without."], "caution": "Some of these results are doubtful; see the notes after them.", "structure": {"cell": {"a": 4.606, "c": 7.556}, "sites": [["Hg", "1a", 0, 0, 0], ["Cd", "1b", "1/3", "2/3", 0.4985], ["Te", "1a", 0, 0, 0.3747], ["Te", "1b", "1/3", "2/3", 0.8731]], "relaxed_in": "r²SCAN+rVV10", "starting_structure": "a calculated one from the Open Quantum Materials Database"}, "values": {"host_band_gap_eV": 0.87, "stable_charges": [2, 0], "further_charges_may_be_stable": true, "transition_levels": [{"charges": "+2/0", "above_valence_band_eV": 0.57, "below_conduction_band_eV": 0.29}]}, "ground_state": {"method": "r²SCAN+rVV10", "program": "our DFT code", "energy_above_hull_meV_per_atom": 9, "magnetic_order": "none"}, "notes_on_the_results": {"notes": ["Charges from +2 to 0 were calculated, in a supercell of 48 atoms whose images lie 11.9 Å apart. There, at one mean-value k-point, away from Γ, VASP relaxed nine defect structures with PBEsol, and then, with r²SCAN+rVV10, the best at each charge that the defect held. A relaxation stops, often at its first step in the second functional, once it is predicted to gain under 4 meV more in the first or 8 meV in the second, and that gain is counted. One that runs out of steps may have up to 50 meV left. The size correction (after Kumagai and Oba) uses a static permittivity of 14.0 to 14.4 by axis, from our DFT code's perturbation theory with r²SCAN. That functional gives this crystal a direct gap of only 0.24 eV, so the permittivity is a rough one, from a coarse k-mesh that avoids the points of high symmetry. Of two sites it is on the one that is lowest at a charge of +2, by 0.34 eV in PBEsol. Its other charges were started only there, and on another site its levels may differ.", "VASP then ran DD-RSH-CAM on two of the defect's structures and on the perfect cell, with the atoms held. Those are the states that were stable in r²SCAN or might become so, and the hybrid hasn't tested any other charge. The valence-band top is the perfect cell's highest level, moved by r²SCAN's step from its k-point to the true top, and the gap of 0.9 eV is DD-RSH-CAM's by our DFT code. Spin–orbit coupling is left out, and may narrow that gap by up to a few tenths of an eV. DD-RSH-CAM's share of exact exchange falls from 100% at short range to 9% at long range, which is the inverse of the crystal's electronic permittivity, and is half way between at 0.4 Å.", "As the Fermi level rises through the gap, the defect's charge goes from +2 to 0. (+2/0) lies 0.57 eV above the valence-band top and 0.29 eV below the conduction-band bottom. It takes more than one electron at once (negative U), and there the charge +1 lies 0.28 eV higher by a hydrogen-like estimate. No negative state was found to be stable in the gap.", "Counting from the valence-band top, the study from r²SCAN+rVV10's energies, in HSE06's gap of 0.6 eV, has (+2/0) at 0.29 eV. That puts (+2/0) 0.32 eV below HSE06's conduction-band bottom.", "At a charge of +2, its 3 nearest Hg (at first 2.83 Å away) move about 0.7 Å outwards, and its nearest Cd (at first 2.83 Å away) moves about 0.7 Å outwards. At a charge of 0, one Hg atom nearby moves 2.0 Å towards the site, and then has 1 Cd at 2.89 Å and 2 Te at 3.48 Å.", "No run was made at a negative charge, since the search stops where PBEsol shows no level of the defect's own for more electrons, so such a state isn't ruled out.", "Another form of this crystal is 5 meV per atom lower, so this one may be unstable to a distortion that this supercell can't hold.", "The remaining notes are on the crystal's structure and ground state.", "In r²SCAN+rVV10, a gap as narrow as this crystal's is often half the real one, or less."]}, "run_times": {"this_property": ["Our DFT code, r²SCAN DFPT permittivity and Born charges with their ground state (4 atoms, 320 k-points, 1,183-point k-mesh for the density and further k-points of its own for the field's response): 22 s on 16 vCPUs (AMD EPYC).", "Our DFT code, RPA@r²SCAN dielectric matrix at one q-point with its ground state (4 atoms, 4 k-points, 1,246 empty bands, 150 eV screening cutoff): 8 s on 16 vCPUs (AMD EPYC).", "Our DFT code, DD-RSH-CAM single point (4 atoms, 144 k-points): 42 s on 16 vCPUs (AMD EPYC).", "Our DFT code, DD-RSH-CAM's screened stand-in single point with band energies (4 atoms, 144 k-points, bands at 4 k-points): 67 s on 16 vCPUs (AMD EPYC).", "Our DFT code, r²SCAN single point, 2 runs (4 atoms): 4 s (75 k-points) and 8 s (320 k-points) on 4 vCPUs (AMD EPYC).", "Our DFT code, r²SCAN single point with band energies, 4 runs (4 atoms, 196 k-points): from 7 s (bands at 7 k-points) to 11 s (bands at 117 k-points) on 4 vCPUs (AMD EPYC), summing to 35 s.", "Our DFT code, HSE06 single point (4 atoms, 144 k-points): 26 s on 16 vCPUs (AMD EPYC).", "Our DFT code, HSE06 single point with band energies (4 atoms, 144 k-points, bands at 4 k-points): 45 s on 16 vCPUs (AMD EPYC).", "Our DFT code, r²SCAN DFPT permittivity and Born charges with their ground state (4 atoms, 75 k-points): 2.5 min on 4 vCPUs (AMD EPYC).", "Our DFT code, r²SCAN DFPT Γ-point phonons with their ground state (4 atoms, 75 k-points): 6.7 min on 4 vCPUs (AMD EPYC).", "pydefect, finite-size charge corrections, 9 runs: 2 to 3 s each on 4 vCPUs, summing to 22 s.", "Its runs, timed or not, include those on the perfect crystal, and the semilocal search for the defect's structures."]}}